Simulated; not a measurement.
{"material": "amorphous SiO₂/largely crystalline HfO₂ with an oxide layer of 75% Ac and 25% Eu", "family": "dipole layers between amorphous silica and largely crystalline hafnia", "design": {"dopant": "Eu", "codopant": "Ac", "share": 75}, "added_cations_1e14_per_cm2": {"Ac": 5.44, "Eu": 1.81}, "method": "Learned potentials made this structure. NEP89 quenched the two films, and PET-MAD relaxed them, and then, with every mass set to 25 u, melted the middle of the stack at 5000 K, held it at 3200 K for 4.5 ps, cooled it to 1400 K in 9 ps and then to 100 K, and relaxed it. r²SCAN in VASP at 420 eV (PAW, Γ point, dipole correction) then relaxed it for up to 12 steps, towards 0.12 eV/Å. Atoms tagged 0 stayed where the potentials put them, and those tagged 2 moved as one body. A threshold shift is the vacuum step of a blank, which is the same stack with a layer of HfO₂, less this stack's. The learned potential is poor for open 4f shells, so it melted Y in place of Eu, and only the DFT relaxation tells the two apart. There Eu is trivalent, with its 4f electrons held in the core, so their levels are left out of the gap. Our DFT code has no PAW file of Eu, Gd or Yb with 4f in the core, so VASP calculated these cells. The undoped ones are our DFT code's.", "check_against_measurements": "This method missed its check: for six elements, differences between mean shifts were 0.32 V off, where 0.25 was allowed and predicting no change gives 0.44. That supports a large change's direction, and not its size. The other quantities are unchecked. No measured shift was compared for Ac. No measured shift was compared for Eu.", "limits": "There is no silicon channel, gate metal or fixed charge, and the layer was put at the interface by hand. The potentials have no explicit long-range electrostatics. PET-MAD's energies favour large dipoles more than r²SCAN's do, so it probably exaggerates differences between layers. The slab's free faces can set its gap. The melt's height is fixed by an assumed volume for each oxide, which the added thickness mostly repeats.", "note": "This is one small glass. Its step scatters from glass to glass by 0.6 to 1.2 V, depending on the layer, so only the mean of many is a prediction. A state's shares are of its weight inside VASP's PAW spheres, and another division would give other shares.", "zero_of_the_shifts": "The blank only adds HfO₂ to HfO₂, which should shift nothing, yet its vacuum step lies 0.26 ± 0.05 V from that of the stack with no layer, for an unknown cause. So the zero of these shifts is unsure by about that much, and those from the blank were mostly more negative than the measured ones.", "threshold_shift_of_all_cells_V": {"mean": -0.591, "standard_error": 0.068, "cells": 127, "mean_from_the_stack_with_no_layer": -0.326}, "r2SCAN": {"vacuum_step_hafnia_less_silica_eV": -0.911, "slab_gap_eV": 4.01, "highest_filled_state_shares": {"Si": 0.0, "O": 0.91, "Hf": 0.03, "Ac": 0.03, "Eu": 0.03}, "lowest_empty_state_shares": {"Si": 0.0, "O": 0.15, "Hf": 0.84, "Ac": 0.01, "Eu": 0.0}, "threshold_shift_V": -0.615, "largest_force_left_eV_per_angstrom": 0.158, "dopants": {"Ac": {"effective_coordination_number": 6.52, "oxygen_bond_angstrom": 2.574, "share_of_its_oxygens_on_Si": 0.38, "share_of_its_oxygens_on_Hf": 0.82}, "Eu": {"effective_coordination_number": 4.37, "oxygen_bond_angstrom": 2.257, "share_of_its_oxygens_on_Si": 0.7, "share_of_its_oxygens_on_Hf": 0.3}}, "Si_O_Si_bridges": 39, "oxygens_on_one_Si": 18, "O_O_bonds": 0}, "structure_from_the_learned_potentials": {"cell_angstrom": [10.5, 10.5, 30.0], "elements": "Si Si O O Si O Si O Si Si O O O O O O Si O O Si O O Si O O O O O Si O O O O Si O O Si Si O O Si O Si Si O O Si Si O O O O O O Si O O O O O O O Si O O Si O Si Si O O Si O O O Hf Hf O Hf Hf O Hf Hf O O O O O O Hf O O O O O O O O O Hf Hf O O O Hf Hf O O O Hf O O O O Hf O Hf O O Hf Hf O Hf Hf Hf Hf O O O O O Hf O Hf O O O O O Hf O O O Hf O Ac Ac Eu O O O Ac O Ac O O O Eu Ac O Ac O O O", "tags": "10101111000111100010000110110000000110011110001110101001110001100001000111221222111212212211122122212112111212222121112212112121112222112121112211111111111111111111", "positions_angstrom": [[10.453, 2.046, 12.575], [3.743, 7.962, 6.275], [4.809, 10.412, 13.666], [6.683, 7.696, 8.17], [9.055, 8.207, 12.445], [1.305, 7.846, 9.609], [7.076, 10.121, 15.973], [2.736, 5.639, 9.349], [7.82, 4.75, 7.328], [2.595, 2.684, 7.604], [5.491, 1.182, 6.441], [5.186, 8.072, 12.407], [8.248, 4.427, 14.186], [6.771, 4.97, 18.509], [5.977, 9.809, 10.49], [7.615, 5.301, 8.846], [2.109, 6.927, 8.584], [10.08, 1.79, 8.441], [6.879, 6.237, 15.51], [6.416, 6.373, 9.054], [4.412, 10.348, 8.403], [3.906, 3.559, 7.924], [4.159, 0.345, 6.867], [8.491, 6.902, 13.26], [6.437, 7.017, 10.544], [9.396, 4.462, 7.165], [5.847, 2.571, 12.3], [4.308, 1.288, 10.608], [6.806, 7.455, 6.558], [1.114, 6.364, 7.452], [6.284, 1.548, 8.938], [2.072, 2.208, 9.041], [2.573, 7.153, 5.423], [4.028, 4.717, 9.045], [5.128, 5.672, 8.392], [0.437, 2.109, 11.012], [10.426, 8.698, 9.568], [6.64, 1.864, 7.372], [7.368, 5.939, 6.303], [8.91, 1.659, 12.634], [4.213, 8.908, 13.377], [0.861, 0.908, 13.321], [6.008, 1.405, 17.885], [9.496, 8.738, 6.63], [3.752, 9.564, 5.975], [1.523, 3.654, 6.931], [6.299, 8.429, 11.313], [0.682, 1.426, 9.573], [4.436, 4.012, 10.469], [0.493, 5.216, 5.235], [8.306, 9.729, 16.998], [6.892, 3.44, 7.095], [1.566, 6.37, 13.399], [9.544, 8.254, 8.191], [1.056, 6.641, 5.86], [7.615, 9.007, 12.14], [9.616, 8.173, 10.899], [0.448, 10.269, 9.677], [3.296, 7.754, 7.839], [2.926, 1.389, 6.714], [8.011, 1.134, 6.975], [2.788, 9.302, 12.636], [4.5, 2.683, 11.45], [10.473, 7.84, 5.678], [5.292, 7.533, 5.942], [9.605, 1.288, 6.947], [10.063, 10.273, 6.565], [5.251, 0.482, 9.601], [0.107, 3.94, 6.227], [7.954, 8.522, 6.088], [10.096, 2.412, 5.838], [8.183, 5.984, 14.583], [0.668, 2.313, 21.124], [10.143, 7.063, 18.734], [1.875, 4.074, 22.948], [8.594, 0.573, 24.33], [9.893, 3.886, 15.283], [4.593, 7.579, 22.754], [3.348, 0.575, 24.339], [6.008, 2.325, 23.229], [5.261, 7.694, 18.627], [1.904, 7.468, 19.996], [1.429, 0.279, 19.782], [9.845, 4.077, 22.744], [2.852, 2.235, 15.148], [9.844, 0.576, 22.748], [4.644, 2.329, 24.706], [5.774, 9.463, 21.132], [4.593, 0.579, 22.752], [0.761, 5.825, 23.23], [10.18, 8.862, 13.391], [1.159, 4.733, 16.083], [8.611, 5.482, 20.658], [9.842, 7.576, 22.744], [1.874, 7.577, 22.949], [7.49, 1.551, 18.503], [9.892, 2.328, 24.704], [7.452, 9.326, 24.753], [7.451, 5.821, 24.758], [0.604, 6.471, 17.021], [6.008, 9.325, 23.232], [3.694, 7.932, 14.577], [5.237, 0.232, 18.697], [2.201, 2.326, 24.765], [1.582, 8.181, 13.907], [9.328, 2.522, 18.114], [0.023, 2.205, 16.418], [2.202, 9.326, 24.764], [0.501, 9.016, 20.802], [3.346, 7.576, 24.341], [7.123, 0.575, 22.938], [4.594, 4.083, 22.754], [1.873, 0.576, 22.951], [2.245, 7.06, 18.064], [0.761, 2.325, 23.233], [5.987, 2.183, 20.971], [2.836, 0.901, 13.724], [6.033, 5.904, 21.097], [9.893, 9.322, 24.704], [8.597, 7.572, 24.33], [9.407, 7.3, 20.663], [7.45, 2.323, 24.753], [4.622, 0.658, 20.614], [4.98, 7.568, 20.558], [0.76, 9.325, 23.232], [10.349, 4.045, 20.635], [7.124, 4.075, 22.939], [3.382, 6.455, 20.581], [0.27, 3.875, 18.675], [3.09, 9.192, 20.131], [7.12, 7.573, 22.946], [3.346, 4.075, 24.34], [9.892, 5.823, 24.701], [8.596, 4.073, 24.329], [0.686, 5.985, 21.033], [8.64, 3.041, 20.132], [4.643, 5.826, 24.716], [10.092, 0.826, 19.028], [2.2, 5.826, 24.76], [6.952, 4.285, 20.296], [1.89, 0.061, 17.909], [0.888, 8.01, 15.876], [4.645, 9.328, 24.71], [6.006, 5.823, 23.237], [0.293, 3.365, 13.527], [10.384, 10.411, 15.684], [2.89, 4.592, 14.037], [6.186, 4.271, 16.489], [9.432, 6.042, 15.729], [6.218, 0.998, 16.325], [2.982, 1.52, 20.001], [8.24, 0.353, 20.543], [8.044, 8.484, 19.988], [3.687, 8.952, 17.014], [3.24, 2.649, 12.488], [5.139, 2.748, 17.88], [6.022, 8.922, 16.164], [7.003, 0.828, 12.807], [2.664, 2.912, 17.353], [8.369, 3.51, 16.664], [7.398, 7.486, 17.706], [2.236, 10.061, 15.122], [4.095, 4.54, 16.067], [7.843, 10.462, 14.609]]}, "structure_after_r2SCAN": {"cell_angstrom": [10.5, 10.5, 30.0], "elements": "Si Si O O Si O Si O Si Si O O O O O O Si O O Si O O Si O O O O O Si O O O O Si O O Si Si O O Si O Si Si O O Si Si O O O O O O Si O O O O O O O Si O O Si O Si Si O O Si O O O Hf Hf O Hf Hf O Hf Hf O O O O O O Hf O O O O O O O O O Hf Hf O O O Hf Hf O O O Hf O O O O Hf O Hf O O Hf Hf O Hf Hf Hf Hf O O O O O Hf O Hf O O O O O Hf O O O Hf O Ac Ac Eu O O O Ac O Ac O O O Eu Ac O Ac O O O", "tags": "10101111000111100010000110110000000110011110001110101001110001100001000111221222111212212211122122212112111212222121112212112121112222112121112211111111111111111111", "positions_angstrom": [[10.285, 2.129, 12.471], [3.743, 7.962, 6.275], [4.546, 10.539, 13.544], [6.683, 7.696, 8.17], [8.93, 8.326, 12.362], [1.288, 7.834, 9.602], [6.763, 10.257, 15.788], [2.732, 5.636, 9.345], [7.82, 4.75, 7.328], [2.595, 2.684, 7.604], [5.491, 1.182, 6.441], [4.983, 8.236, 12.229], [8.077, 4.539, 13.898], [6.425, 5.056, 18.178], [6.0, 9.75, 10.307], [7.615, 5.301, 8.846], [2.109, 6.927, 8.584], [10.08, 1.79, 8.441], [6.567, 6.326, 15.136], [6.416, 6.373, 9.054], [4.412, 10.348, 8.403], [3.906, 3.559, 7.924], [4.159, 0.345, 6.867], [8.363, 6.981, 13.056], [6.392, 7.002, 10.547], [9.396, 4.462, 7.165], [5.564, 2.849, 12.594], [4.531, 1.307, 10.75], [6.806, 7.455, 6.558], [1.114, 6.364, 7.452], [6.284, 1.548, 8.938], [2.072, 2.208, 9.041], [2.573, 7.153, 5.423], [4.028, 4.717, 9.045], [5.128, 5.672, 8.392], [0.382, 2.129, 10.95], [10.43, 8.717, 9.553], [6.64, 1.864, 7.372], [7.368, 5.939, 6.303], [8.728, 1.804, 12.404], [3.967, 9.053, 13.183], [0.627, 1.025, 13.319], [5.627, 1.579, 17.614], [9.496, 8.738, 6.63], [3.752, 9.564, 5.975], [1.523, 3.654, 6.931], [6.221, 8.45, 11.25], [0.685, 1.421, 9.56], [4.433, 4.02, 10.455], [0.493, 5.216, 5.235], [7.928, 9.892, 16.892], [6.892, 3.44, 7.095], [1.225, 6.568, 13.024], [9.544, 8.254, 8.191], [1.056, 6.641, 5.86], [7.49, 9.09, 12.074], [9.557, 8.282, 10.85], [0.492, 10.27, 9.616], [3.296, 7.754, 7.839], [2.926, 1.389, 6.714], [8.011, 1.134, 6.975], [2.548, 9.462, 12.442], [4.383, 2.766, 11.518], [10.473, 7.84, 5.678], [5.292, 7.533, 5.942], [9.605, 1.288, 6.947], [10.063, 10.273, 6.565], [5.264, 0.483, 9.594], [0.107, 3.94, 6.227], [7.954, 8.522, 6.088], [10.096, 2.412, 5.838], [7.941, 6.076, 14.332], [0.285, 2.564, 20.838], [9.686, 7.299, 18.42], [1.448, 4.267, 22.636], [8.167, 0.766, 24.018], [9.658, 3.991, 15.046], [4.166, 7.772, 22.442], [2.92, 0.768, 24.027], [5.581, 2.518, 22.917], [4.92, 7.803, 18.373], [1.583, 7.626, 19.818], [0.949, 0.36, 19.483], [9.418, 4.27, 22.432], [2.631, 2.446, 15.026], [9.417, 0.769, 22.435], [4.216, 2.522, 24.394], [5.388, 9.654, 20.862], [4.166, 0.772, 22.44], [0.334, 6.018, 22.917], [9.958, 9.04, 13.359], [0.852, 4.911, 15.788], [8.216, 5.683, 20.353], [9.415, 7.769, 22.432], [1.447, 7.77, 22.637], [7.11, 1.843, 18.196], [9.465, 2.521, 24.392], [7.025, 9.519, 24.441], [7.024, 6.014, 24.446], [0.247, 6.567, 16.839], [5.581, 9.518, 22.919], [3.425, 7.998, 14.313], [4.96, 0.394, 18.494], [1.774, 2.518, 24.453], [1.36, 8.306, 13.698], [8.967, 2.747, 17.843], [-0.234, 2.373, 16.239], [1.775, 9.519, 24.452], [0.118, 9.201, 20.575], [2.919, 7.768, 24.029], [6.696, 0.768, 22.626], [4.166, 4.276, 22.442], [1.446, 0.768, 22.639], [1.854, 7.024, 17.948], [0.334, 2.518, 22.921], [5.544, 2.341, 20.687], [2.604, 1.051, 13.694], [5.65, 6.066, 20.802], [9.466, 9.514, 24.392], [8.17, 7.765, 24.018], [9.019, 7.495, 20.339], [7.023, 2.516, 24.44], [4.149, 0.775, 20.309], [4.631, 7.757, 20.277], [0.333, 9.518, 22.92], [9.932, 4.261, 20.35], [6.697, 4.268, 22.627], [3.046, 6.602, 20.357], [-0.185, 4.228, 18.369], [2.809, 9.315, 19.984], [6.693, 7.766, 22.634], [2.919, 4.268, 24.028], [9.465, 6.016, 24.389], [8.169, 4.266, 24.016], [0.294, 6.183, 20.75], [8.262, 3.235, 19.858], [4.216, 6.019, 24.404], [9.719, 1.047, 18.727], [1.773, 6.019, 24.448], [6.577, 4.463, 19.988], [1.288, -0.362, 17.755], [0.764, 8.01, 15.666], [4.218, 9.521, 24.398], [5.579, 6.016, 22.925], [0.116, 3.506, 13.322], [10.163, 10.454, 15.748], [2.537, 4.76, 13.739], [5.848, 4.327, 16.062], [9.091, 6.191, 15.56], [5.841, 1.118, 16.071], [2.538, 1.579, 19.522], [7.722, 0.531, 20.192], [7.607, 8.627, 19.752], [3.337, 8.896, 16.745], [2.96, 2.668, 12.281], [4.732, 2.902, 17.582], [5.738, 9.019, 15.866], [6.785, 0.991, 12.681], [2.343, 3.362, 17.184], [8.079, 3.607, 16.316], [7.082, 7.552, 17.396], [2.039, 10.17, 15.014], [3.748, 4.842, 15.81], [7.63, 10.638, 14.485]]}, "run_times": ["melt and quench of 2 cells with the learned potential PET-MAD, 64 runs (164 atoms): 3,180 to 7,196 s each on 4 vCPUs (AMD EPYC).", "r²SCAN relaxation in VASP, 128 runs (164 atoms): 1,221 to 12,076 s each on 16 vCPUs (AMD EPYC, Intel Xeon).", "HSE06 single point in VASP, 4 runs (164 atoms): 1,514 to 2,201 s each on 16 vCPUs (AMD EPYC)."]}